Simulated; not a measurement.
{"formula": "C15H12Br2O", "space_group": "Cc", "property": "band gap under pressure", "method": {"name": "r²SCAN+rVV10, from cells of slightly less and more volume with the shape and atoms relaxed, at 0 K", "program": "dft", "known_error": "In our tests of r²SCAN on nine mostly stiff crystals without moments, the gap's dE/d ln V was on average 1.0 eV from the measured one and its dE/dP 7 meV per GPa, though a soft crystal's error per GPa can be many times that."}, "notes": ["Its molecules, chains or layers are only weakly bound to one another, so the modulus, and any slope per GPa, is rough.", "The remaining notes are on the crystal's structure and ground state.", "In a crystal of molecules, the gap in r²SCAN+rVV10 was typically 35 to 45% narrower than by G₀W₀ in our tests."], "caution": "Some of these results are doubtful; see the notes after them.", "values": {"gap_slope_with_pressure_meV_per_GPa": -67.3, "gap_slope_with_log_volume_eV": 0.76, "least_direct_gap_slope_with_log_volume_eV": 0.55, "hydrostatic_bulk_modulus_GPa": 11.3}, "structure": {"cell": {"a": 20.35, "b": 7.214, "c": 10.198, "beta": 117.09}, "sites": [["C", "4a", 0, 0.0083, 0], ["C", "4a", 0.0378, 0.1543, 0.4706], ["C", "4a", 0.1014, 0.2735, 0.7318], ["C", "4a", 0.1022, 0.2376, 0.5979], ["C", "4a", 0.1624, 0.3536, 0.8469], ["C", "4a", 0.1646, 0.2829, 0.5814], ["C", "4a", 0.2246, 0.3994, 0.8296], ["C", "4a", 0.2257, 0.3632, 0.6968], ["C", "4a", 0.2641, 0.0905, 0.3525], ["C", "4a", 0.2688, 0.1262, 0.2226], ["C", "4a", 0.3185, 0.1559, 0.4862], ["C", "4a", 0.328, 0.2247, 0.2269], ["C", "4a", 0.3772, 0.2584, 0.4909], ["C", "4a", 0.3824, 0.2933, 0.3611], ["C", "4a", 0.4437, 0.3997, 0.3586], ["H", "4a", 0.05, 0.1247, 0.3793], ["H", "4a", 0.0528, 0.2411, 0.7456], ["H", "4a", 0.1613, 0.3807, 0.9504], ["H", "4a", 0.1651, 0.2557, 0.477], ["H", "4a", 0.2178, 0.0112, 0.348], ["H", "4a", 0.2259, 0.0763, 0.1186], ["H", "4a", 0.272, 0.4632, 0.9191], ["H", "4a", 0.2741, 0.3972, 0.6833], ["H", "4a", 0.3156, 0.1272, 0.5877], ["H", "4a", 0.3334, 0.2506, 0.1276], ["H", "4a", 0.4189, 0.3076, 0.5963], ["H", "4a", 0.4785, 0.4749, 0.0769], ["O", "4a", 0.4505, 0.4151, 0.2462], ["Br", "4a", 0.0731, 0.2092, 0.1006], ["Br", "4a", 0.4567, 0.1548, 0.8862]], "relaxed_in": "r²SCAN+rVV10", "starting_structure": "a measured one from the Crystallography Open Database"}, "ground_state": {"method": "r²SCAN+rVV10", "program": "dft", "energy_above_hull_meV_per_atom": 183, "band_gap_eV": 3.08, "magnetic_order": "none"}, "notes_on_the_results": {"notes": ["With 2% less and more volume (steps of 0.02 in ln V), and the shape and atoms relaxed, the pressure changes by +0.25 and −0.20 GPa, which is a bulk modulus of 11.3 GPa. Each 1% of volume changes a by 0.20%, b by 0.45% and c by 0.36%, and the angles too.", "The r²SCAN+rVV10 gap changes by −16 meV when squeezed and by +14 meV when stretched, so dE/d ln V is 0.76 eV and dE/dP is −67.3 meV per GPa.", "The least direct gap changes by −12 meV when squeezed and by +10 meV when stretched, so its dE/d ln V is 0.55 eV and its dE/dP is −49.0 meV per GPa.", "A slope of under 1 eV in the volume is within the method's error, so even its sign is unsure."]}, "run_times": {"this_property": ["r²SCAN+rVV10 relaxation in a fixed cell, 7 runs (60 atoms, 60 k-points): from 50 s (1 step) to 2.5 min (9 steps) on 16 vCPUs (Intel Xeon), summing to 12 min.", "r²SCAN+rVV10 single point with band energies, 3 runs (60 atoms, 16 k-points, bands at 29 k-points): 25 to 30 s each on 16 vCPUs (Intel Xeon), summing to 81 s.", "Together these used 3.6 vCPU-hours."]}}